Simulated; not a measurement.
{"step": "CH2N* → CH2* + N*", "face": "Mo(110)", "about": "Part of a network of reactions for the thermal atomic layer deposition of Mo on itself. The slab was cut from the crystal at rev-vdW-DF2's lattice (a = 3.149 Å), and is 6.7 Å thick, with its lowest 50% of atoms held. In rev-vdW-DF2's tests of this slab with Cl, CO and an adatom, a finer k-mesh than the energies' moved an energy of adsorption by up to 0.03 eV (1.5%), a wider cell (where the site was the same) by 0.02 eV (0.8%), and more held layers by 0.02 eV (0.9%), where the percentages are of those energies' mean size. ", "method": "Plane-wave PAW DFT in our DFT code. rev-vdW-DF2 made the structures and vibrations, from starts that learned potentials proposed, and r²SCAN+rVV10, optB88-vdW and RPBE are single points on those structures. optB88-vdW is close kin to rev-vdW-DF2, so their agreement shows little, and RPBE has no dispersion, so it binds large fragments too weakly. A star marks what is adsorbed. Each fragment is alone in its cell on a clean face, where a film that grows is crowded and rough. Energies are electronic, with no zero-point energy unless they say so. The slab is Mo64, with its lowest 32 atoms held, in a cell of 1.12 nm² by 22.5 Å, with a dipole correction. Its k-mesh is 2×2 shifted for structures and 3×3 for energies, which are extrapolated from a Gaussian smearing of 0.2 eV. Each energy had a search for lower electronic states. rev-vdW-DF2's also tested for a magnet, and the other methods have spin only where it found one. Wavenumbers are with the slab held still, so by the reduced mass the stretch of a bond to one of its atoms is too low, by up to about half where that atom is much the lighter. Reactants and products are each at their lowest found, and apart, from runs that aren't among those timed here. Atoms count as bonded within 1.22 times the sum of their covalent radii plus 0.1 Å, and hollows of different stacking aren't told apart.", "search": "The learned potential PET-MAD began 18 scans and 40 guesses with the bonds half made, and refined the lowest, which it also tried at 24 other places. DFT tried 3 of the lowest paths, and a lower one may exist. Moves between sites and conformers are taken to be faster than the step. One calculator jumped between all these structures, which is the likely cause of any warning on its trajectory's energy.", "known_errors": ["Against 15 barriers of small molecules on Ru, Rh, Ir and NiAl, derived from measurements (three are those of functionals that match molecular beams, one of them RPBE), the mean absolute error was 0.41 eV (46% of the mean size) in rev-vdW-DF2, 0.50 (55%) in r²SCAN+rVV10, 0.35 (39%) in optB88-vdW and 0.16 (18%) in RPBE. On average rev-vdW-DF2 put the 7 from the gas 0.56 eV (77%) too low, the 5 splittings on the surface 0.29 eV (31%) too low and the 3 recombinations 0.28 eV (22%) too high. In rev-vdW-DF2, 29 differences between them of over 0.2 eV (0.87 on average) were 58% off, and 86% had the right sign. So rev-vdW-DF2 missed our pass mark (0.2 eV and 25%, with differences under 50% off and 85% right in sign). RPBE met it. Trends between faces are barely tested. No measured case had a halogen, a precursor or a large ligand, or was on Mo or a silicide.", "A random 162 steps were searched again on PET-MAD alone, about three times as hard and from another seed. In rev-vdW-DF2 its top was over 0.1 eV lower (about 14% of a typical barrier) in 24, and that much higher in 11. Only 10 of the lower ones were converged saddles that lead to the products, and those were at most 0.5 eV lower.", "As a test of the program alone, VASP made r²SCAN+rVV10 single points on the same structures for 1099 steps of smaller fragments without spin. Its barriers differed from our DFT code's by a mean 0.004 eV (0.6% of their mean size), and by at most 0.03."], "outcome": "The top is a saddle that was converged on DFT's forces, with a negative curvature along its mode. DFT relaxations from its two sides gave the structures before and after it. Those could stop at 0.05 eV/Å, so either may be a shelf and no true minimum.", "top_above_the_reactants_eV": {"rev-vdW-DF2": 0.96, "r²SCAN+rVV10": 0.96, "optB88-vdW": 1.0, "RPBE": 1.05, "range": "0.09 eV, 9% of their mean size (0.04 eV without RPBE)"}, "reaction_energy_eV": {"rev-vdW-DF2": -0.56, "r²SCAN+rVV10": -0.74, "optB88-vdW": -0.53, "RPBE": -0.51, "range": "0.23 eV, 39% of their mean size (0.21 eV without RPBE)", "signs": "agree"}, "rates": {"about": "By transition-state theory, at kT/h over the highest in free energy of the top and the two sides, with no tunnelling, diffusion or count of equivalent paths. Where two fragments meet, a constant is per site, and is to be multiplied by both coverages. The adsorbate's atoms vibrate harmonically on a rigid slab, with imaginary modes and those under 50 cm⁻¹ raised to that, which understates the entropy of what is loosely bound.", "°C": [200, 300, 400], "forward": {"rev-vdW-DF2_zero_point_change_to_the_top_eV": -0.12, "rev-vdW-DF2_prefactor_over_the_top_at_300_°C_per_s": "8.0e+12", "log10_rate_constant_per_s": {"rev-vdW-DF2": [3.9, 5.5, 6.7], "r²SCAN+rVV10": [3.9, 5.6, 6.7], "optB88-vdW": [3.5, 5.2, 6.4], "RPBE": [2.9, 4.7, 6.0], "range": [1.0, 0.9, 0.7], "range_without_RPBE": [0.4, 0.4, 0.3]}}, "backward": {"rev-vdW-DF2_zero_point_change_to_the_top_eV": 0.03, "rev-vdW-DF2_prefactor_over_the_top_at_300_°C_per_s": "2.0e+12", "log10_rate_constant_per_s": {"rev-vdW-DF2": [-4.2, -1.3, 0.7], "r²SCAN+rVV10": [-6.1, -2.9, -0.6], "optB88-vdW": [-4.2, -1.3, 0.7], "RPBE": [-4.7, -1.7, 0.4], "range": [1.9, 1.6, 1.3], "range_without_RPBE": [1.9, 1.6, 1.3]}}}, "in_rev-vdW-DF2": {"apart": {"CH2N*": "C to 1 Mo; N to 3 Mo", "CH2*": "C to 3 Mo; H to 1 Mo", "N*": "N to 3 Mo"}, "along_the_path": {"before": {"eV_against_the_top_on_the_structures_mesh": -0.92, "parting_C1–N4_Å": 1.41, "bonded": "C to 2 Mo; N to 3 Mo"}, "top": {"eV_against_the_top_on_the_structures_mesh": 0.0, "parting_C1–N4_Å": 2.0, "bonded": "C to 2 Mo; H to 1 Mo; N to 3 Mo"}, "after": {"eV_against_the_top_on_the_structures_mesh": -1.55, "parting_C1–N4_Å": 3.6, "bonded": "C to 3 Mo; H to 1 Mo; N to 3 Mo"}}, "at_the_top": {"bonds_to_the_slab_Å": {"C1–Mo(s)": [2.1, 2.27], "H3–Mo(s)": [2.07], "N4–Mo(s)": [1.98, 2.06, 2.1]}, "own_bonds_Å": {"C1–H2": 1.1, "C1–H3": 1.14}, "bader_charge_e": -1.44, "bader_charges_e": {"C1": -0.45, "H2": 0.1, "H3": 0.02, "N4": -1.11}, "work_function_eV": {"clean": 4.84, "with_it": 4.64}, "d_band_centre_of_the_bonded_atoms_when_clean_eV": -0.21, "largest_move_of_a_slab_atom_Å": 0.15, "wavenumbers_cm-1": "518i 232 261 396 481 497 517 581 832 1376 2576 3019", "structure_Å": "C1 0.00 0.00 1.72; H2 0.08 0.54 2.68; H3 -0.02 -1.10 2.01; N4 -1.93 0.21 1.23; Mo(s) 0.56 -1.43 0.05; Mo(s) -0.49 1.21 0.07; Mo(s) -2.29 -1.36 0.08; Mo(s) -3.26 1.28 0.08"}}, "run_times": ["a search for a fragment's poses with the learned potential PET-MAD (68 atoms): 83 s on 16 vCPUs (AMD EPYC).", "a search for a step's saddles with the learned potential PET-MAD (68 atoms): 740 s on 16 vCPUs (AMD EPYC).", "rev-vdW-DF2 search for a saddle and its ends in our DFT code, with the learned potential PET-MAD choosing the steps (68 atoms): 583 s on 16 vCPUs (AMD EPYC).", "rev-vdW-DF2 relaxation of a slab in our DFT code (64 atoms): 29 s on 16 vCPUs (AMD EPYC).", "rev-vdW-DF2 single point on a slab in our DFT code, with a search for lower electronic states, 3 runs (64 to 68 atoms): 19 to 260 s each on 16 vCPUs (AMD EPYC).", "r²SCAN+rVV10 single point on a slab in our DFT code, with a search for lower electronic states, 2 runs (64 to 68 atoms): 103 to 123 s each on 16 vCPUs (AMD EPYC).", "optB88-vdW single point on a slab in our DFT code, with a search for lower electronic states, 2 runs (64 to 68 atoms): 37 to 42 s each on 16 vCPUs (AMD EPYC).", "RPBE single point on a slab in our DFT code, with a search for lower electronic states, 2 runs (64 to 68 atoms): 32 to 33 s each on 16 vCPUs (AMD EPYC).", "rev-vdW-DF2 force constants of an adsorbate by finite differences in our DFT code (68 atoms): 333 s on 16 vCPUs (AMD EPYC)."]}